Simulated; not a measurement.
{"series": "Wet etching by H₂O₂, as an oxidant, with 3 further water molecules: Ge–SiH₃, with F or SiH₃ on the centre", "what_changes": "the number of SiH₃ groups on the centre", "about": "These values are gathered from the members' own records, and the series may have further members that aren't given here. A pair of members is compared in the methods that have both. The methods disagree on it if two put it in opposite orders, each by more than any stated margin, and it's otherwise too close to tell if one is within that margin. Signs are counted likewise. A percentage is null where the mean size is within the margin. Agreement between methods doesn't show that they're right.", "quantities": [{"quantity": "the free-energy barrier at 25 °C, in kJ/mol, as the largest rise from the separate reactants, their complex or an intermediate", "methods_and_checks": ["Each cluster is a free molecule, whose name gives the bond that breaks after a dash, or as atoms 1 and 2 of its SMILES, and one step's rate isn't a film's etch rate. The functionals' values are def2-TZVPD single points by PySCF 2.15.1, in SMD water unless another continuum is named, on B3LYP-D4's structures, which a learned potential proposed, and with B3LYP-D4's vibrations. Any CCSD(T) is Psi4 1.11's DLPNO, with MP2's correction to the basis limit and ωB97M-V's solvation. The separate reactants are the cluster alone, and the etchant with its waters, each at 1 mol/L but for water, which is pure. Every method's barrier is along the path whose top is the lowest found by ωB97M-V, though it may start from a minimum beside that path, and every method's highest free energy is on that same path, which needn't be the lowest by the other methods. These calculations missed their check against measurements. ωB97M-V's barriers are 13 kJ/mol (17%) off on average for molecules in water, and order 49 of 53 clearly different pairs rightly, but its differences are about as far off as the measured ones are large. Against films' etch rates it's 27 kJ/mol (30%) off for Si, Ge and their compounds, and 44 (54%) too low for metals' oxides. It orders only 24 of 35 clear pairs of films rightly, and wrongly makes nitride faster than silica in dilute HF, and Ge slower than Si in H₂O₂.", "In our oxidations by peroxides, ωB97M-V is on average 14 kJ/mol (about 12% of the barrier) above CCSD(T) at 100 highest saddles whose O–O is over 1.7 Å, by up to 49, but on average level with it at 292 shorter ones. So a barrier with a long O–O is probably too high, and its choice between two mechanisms with unlike O–O lengths is unreliable.", "The products' complex is the lowest oxidised form that was found, which may lie further steps beyond the last saddle."], "members": [{"member": "GeF₃–SiH₃", "note": "Oxidation in several steps.", "ωB97M-V": 72.4, "PBE0-D3(BJ)": 50.4, "r²SCAN-D4": 28.3, "LC-ωPBE-D3(BJ)": 84.4, "ωB97M-V in C-PCM": 67.4}, {"member": "Ge(SiH₃)F₂–SiH₃", "note": "Oxidation in several steps. Its record lists a doubt.", "ωB97M-V": 74.1, "PBE0-D3(BJ)": 72.1, "r²SCAN-D4": 49.5, "LC-ωPBE-D3(BJ)": 110.5, "ωB97M-V in C-PCM": 80.1}, {"member": "Ge(SiH₃)₂F–SiH₃", "note": "Oxidation in several steps.", "ωB97M-V": 102.9, "PBE0-D3(BJ)": 96.0, "r²SCAN-D4": 74.0, "LC-ωPBE-D3(BJ)": 122.5, "ωB97M-V in C-PCM": 108.9}, {"member": "Ge(SiH₃)₃–SiH₃", "note": "Oxidation in one step.", "ωB97M-V": 122.3, "PBE0-D3(BJ)": 112.6, "r²SCAN-D4": 94.2, "LC-ωPBE-D3(BJ)": 141.0, "ωB97M-V in C-PCM": 136.7}], "agreement": {"margin": 4.0, "all methods": {"on_each_member's_sign": {"agree": 4, "disagree": 0}, "on_each_pair's_order": {"agree": 5, "disagree": 0, "too_close_to_tell": 1}}, "PBE0-D3(BJ) against ωB97M-V": {"on_each_member's_sign": {"agree": 4, "disagree": 0}, "on_each_pair's_order": {"agree": 5, "disagree": 0, "too_close_to_tell": 1}, "mean_difference": -10.2, "mean_absolute_difference_as_percent_of_the_mean_size": 10.9, "mean_absolute_difference_in_changes_between_members_as_percent_of_their_mean_size": 35.2}, "r²SCAN-D4 against ωB97M-V": {"on_each_member's_sign": {"agree": 4, "disagree": 0}, "on_each_pair's_order": {"agree": 5, "disagree": 0, "too_close_to_tell": 1}, "mean_difference": -31.4, "mean_absolute_difference_as_percent_of_the_mean_size": 33.8, "mean_absolute_difference_in_changes_between_members_as_percent_of_their_mean_size": 33.2}, "LC-ωPBE-D3(BJ) against ωB97M-V": {"on_each_member's_sign": {"agree": 4, "disagree": 0}, "on_each_pair's_order": {"agree": 5, "disagree": 0, "too_close_to_tell": 1}, "mean_difference": 21.7, "mean_absolute_difference_as_percent_of_the_mean_size": 23.3, "mean_absolute_difference_in_changes_between_members_as_percent_of_their_mean_size": 41.5}, "ωB97M-V in C-PCM against ωB97M-V": {"on_each_member's_sign": {"agree": 4, "disagree": 0}, "on_each_pair's_order": {"agree": 5, "disagree": 0, "too_close_to_tell": 1}, "mean_difference": 5.35, "mean_absolute_difference_as_percent_of_the_mean_size": 8.4, "mean_absolute_difference_in_changes_between_members_as_percent_of_their_mean_size": 32.6}}}, {"quantity": "the path's highest free energy above the separate reactants at 25 °C, in kJ/mol", "methods_and_checks": ["Each cluster is a free molecule, whose name gives the bond that breaks after a dash, or as atoms 1 and 2 of its SMILES, and one step's rate isn't a film's etch rate. The functionals' values are def2-TZVPD single points by PySCF 2.15.1, in SMD water unless another continuum is named, on B3LYP-D4's structures, which a learned potential proposed, and with B3LYP-D4's vibrations. Any CCSD(T) is Psi4 1.11's DLPNO, with MP2's correction to the basis limit and ωB97M-V's solvation. The separate reactants are the cluster alone, and the etchant with its waters, each at 1 mol/L but for water, which is pure. Every method's barrier is along the path whose top is the lowest found by ωB97M-V, though it may start from a minimum beside that path, and every method's highest free energy is on that same path, which needn't be the lowest by the other methods. These calculations missed their check against measurements. ωB97M-V's barriers are 13 kJ/mol (17%) off on average for molecules in water, and order 49 of 53 clearly different pairs rightly, but its differences are about as far off as the measured ones are large. Against films' etch rates it's 27 kJ/mol (30%) off for Si, Ge and their compounds, and 44 (54%) too low for metals' oxides. It orders only 24 of 35 clear pairs of films rightly, and wrongly makes nitride faster than silica in dilute HF, and Ge slower than Si in H₂O₂.", "In our oxidations by peroxides, ωB97M-V is on average 14 kJ/mol (about 12% of the barrier) above CCSD(T) at 100 highest saddles whose O–O is over 1.7 Å, by up to 49, but on average level with it at 292 shorter ones. So a barrier with a long O–O is probably too high, and its choice between two mechanisms with unlike O–O lengths is unreliable.", "The products' complex is the lowest oxidised form that was found, which may lie further steps beyond the last saddle."], "members": [{"member": "GeF₃–SiH₃", "ωB97M-V": 27.8, "PBE0-D3(BJ)": 32.3, "r²SCAN-D4": 28.3, "LC-ωPBE-D3(BJ)": 53.2, "ωB97M-V in C-PCM": 25.1}, {"member": "Ge(SiH₃)F₂–SiH₃", "ωB97M-V": 74.1, "PBE0-D3(BJ)": 72.1, "r²SCAN-D4": 49.5, "LC-ωPBE-D3(BJ)": 110.5, "ωB97M-V in C-PCM": 80.1}, {"member": "Ge(SiH₃)₂F–SiH₃", "ωB97M-V": 102.9, "PBE0-D3(BJ)": 96.0, "r²SCAN-D4": 74.0, "LC-ωPBE-D3(BJ)": 122.5, "ωB97M-V in C-PCM": 108.9}, {"member": "Ge(SiH₃)₃–SiH₃", "ωB97M-V": 122.3, "PBE0-D3(BJ)": 112.6, "r²SCAN-D4": 94.2, "LC-ωPBE-D3(BJ)": 141.0, "ωB97M-V in C-PCM": 136.7}], "agreement": {"margin": 4.0, "all methods": {"on_each_member's_sign": {"agree": 4, "disagree": 0}, "on_each_pair's_order": {"agree": 6, "disagree": 0}}, "PBE0-D3(BJ) against ωB97M-V": {"on_each_member's_sign": {"agree": 4, "disagree": 0}, "on_each_pair's_order": {"agree": 6, "disagree": 0}, "mean_difference": -3.53, "mean_absolute_difference_as_percent_of_the_mean_size": 7.1, "mean_absolute_difference_in_changes_between_members_as_percent_of_their_mean_size": 15.2}, "r²SCAN-D4 against ωB97M-V": {"on_each_member's_sign": {"agree": 4, "disagree": 0}, "on_each_pair's_order": {"agree": 6, "disagree": 0}, "mean_difference": -20.3, "mean_absolute_difference_as_percent_of_the_mean_size": 25.1, "mean_absolute_difference_in_changes_between_members_as_percent_of_their_mean_size": 29.4}, "LC-ωPBE-D3(BJ) against ωB97M-V": {"on_each_member's_sign": {"agree": 4, "disagree": 0}, "on_each_pair's_order": {"agree": 6, "disagree": 0}, "mean_difference": 25.0, "mean_absolute_difference_as_percent_of_the_mean_size": 30.6, "mean_absolute_difference_in_changes_between_members_as_percent_of_their_mean_size": 18.9}, "ωB97M-V in C-PCM against ωB97M-V": {"on_each_member's_sign": {"agree": 4, "disagree": 0}, "on_each_pair's_order": {"agree": 6, "disagree": 0}, "mean_difference": 5.92, "mean_absolute_difference_as_percent_of_the_mean_size": 8.9, "mean_absolute_difference_in_changes_between_members_as_percent_of_their_mean_size": 16.4}}}, {"quantity": "the free energy of the whole reaction with the neutral reagent, between separate molecules with no explicit water at 25 °C, in kJ/mol", "methods_and_checks": ["Each cluster is a free molecule, whose name gives the bond that breaks after a dash, or as atoms 1 and 2 of its SMILES, and one step's rate isn't a film's etch rate. The functionals' values are def2-TZVPD single points by PySCF 2.15.1, in SMD water unless another continuum is named, on B3LYP-D4's structures, which a learned potential proposed, and with B3LYP-D4's vibrations. Any CCSD(T) is Psi4 1.11's DLPNO, with MP2's correction to the basis limit and ωB97M-V's solvation. The separate reactants are the cluster alone, and the etchant with its waters, each at 1 mol/L but for water, which is pure.", "Against eight measured equilibria, ωB97M-V's net reactions are 28 kJ/mol (109%) too favourable for the four in which HF replaces a borate's OH, and 6 (47%) off on average for the rest."], "members": [{"member": "GeF₃–SiH₃", "ωB97M-V": -400.3, "PBE0-D3(BJ)": -384.4, "r²SCAN-D4": -396.6, "LC-ωPBE-D3(BJ)": -399.8, "CCSD(T)": -413.7, "ωB97M-V in C-PCM": -401.5}, {"member": "Ge(SiH₃)F₂–SiH₃", "ωB97M-V": -449.4, "PBE0-D3(BJ)": -427.8, "r²SCAN-D4": -440.8, "LC-ωPBE-D3(BJ)": -443.6, "CCSD(T)": -458.8, "ωB97M-V in C-PCM": -450.9}, {"member": "Ge(SiH₃)₂F–SiH₃", "ωB97M-V": -439.1, "PBE0-D3(BJ)": -416.8, "r²SCAN-D4": -429.5, "LC-ωPBE-D3(BJ)": -431.5, "CCSD(T)": -445.9, "ωB97M-V in C-PCM": -438.6}, {"member": "Ge(SiH₃)₃–SiH₃", "ωB97M-V": -399.5, "PBE0-D3(BJ)": -378.0, "r²SCAN-D4": -389.4, "LC-ωPBE-D3(BJ)": -391.3, "CCSD(T)": -404.0, "ωB97M-V in C-PCM": -398.9}], "agreement": {"margin": 4.0, "all methods": {"on_each_member's_sign": {"agree": 4, "disagree": 0}, "on_each_pair's_order": {"agree": 5, "disagree": 0, "too_close_to_tell": 1}}, "PBE0-D3(BJ) against ωB97M-V": {"on_each_member's_sign": {"agree": 4, "disagree": 0}, "on_each_pair's_order": {"agree": 5, "disagree": 0, "too_close_to_tell": 1}, "mean_difference": 20.3, "mean_absolute_difference_as_percent_of_the_mean_size": 4.8, "mean_absolute_difference_in_changes_between_members_as_percent_of_their_mean_size": 10.2}, "r²SCAN-D4 against ωB97M-V": {"on_each_member's_sign": {"agree": 4, "disagree": 0}, "on_each_pair's_order": {"agree": 5, "disagree": 0, "too_close_to_tell": 1}, "mean_difference": 8.0, "mean_absolute_difference_as_percent_of_the_mean_size": 1.9, "mean_absolute_difference_in_changes_between_members_as_percent_of_their_mean_size": 10.7}, "LC-ωPBE-D3(BJ) against ωB97M-V": {"on_each_member's_sign": {"agree": 4, "disagree": 0}, "on_each_pair's_order": {"agree": 5, "disagree": 0, "too_close_to_tell": 1}, "mean_difference": 5.52, "mean_absolute_difference_as_percent_of_the_mean_size": 1.3, "mean_absolute_difference_in_changes_between_members_as_percent_of_their_mean_size": 13.2}, "CCSD(T) against ωB97M-V": {"on_each_member's_sign": {"agree": 4, "disagree": 0}, "on_each_pair's_order": {"agree": 5, "disagree": 0, "too_close_to_tell": 1}, "mean_difference": -8.52, "mean_absolute_difference_as_percent_of_the_mean_size": 2.0, "mean_absolute_difference_in_changes_between_members_as_percent_of_their_mean_size": 15.5}, "ωB97M-V in C-PCM against ωB97M-V": {"on_each_member's_sign": {"agree": 4, "disagree": 0}, "on_each_pair's_order": {"agree": 5, "disagree": 0, "too_close_to_tell": 1}, "mean_difference": -0.4, "mean_absolute_difference_as_percent_of_the_mean_size": 0.2, "mean_absolute_difference_in_changes_between_members_as_percent_of_their_mean_size": 4.2}}}]}